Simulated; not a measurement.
{"formula": "Y2Mg3Au2", "space_group": "C2/m", "property": "orbital make-up of the electronic states", "method": {"name": "r²SCAN, with Löwdin's projections of the states", "program": "our DFT code", "known_error": "In our tests on 61 crystals, our DFT code and VASP agreed within 0.05 eV on a centre and 1 point on a share nine times in ten, but another choice of orbitals often changes a share by 10 to 60% of itself, and typically moves a centre by 0.1 eV, or by 0.3 for an early metal's d and 0.7 for a metal's p."}, "notes": ["Our DFT code projects the states on free atoms' orbitals, made orthogonal by Löwdin's method, and our own script averages over energy, so counts and shares are approximate.", "A shell's centre is the mean energy of the middle 80% of its filled states, over all its element's atoms, and its marks are the means around their 10% and 90% points. Its count includes its share of the bonds, so a formally empty shell has one too.", "Energies are from the Fermi level, and states are counted down to −12 eV, or −17 for Y 4d. A shell may have gaps between its marks, so its centre is a mean and needn't be a level. Weight in a distant band can pull a mark far out, and the centre too.", "Densities of states are of both spins, and are converged to about 5%, except beside narrow peaks and in dips. Those at the Fermi level are averaged over about 0.1 eV, so beside a steep edge they take in its tail.", "The d shell of Y is wide enough to take in part of the neighbours' states, so its weight in the filled states and at the Fermi level can be too high.", "These states are calculated without spin–orbit coupling, which would split Au 5d."], "caution": "Some of these results are doubtful; see the notes after them.", "values": {"filled_shells": {"Y 4d": {"electrons_per_atom": 2.4, "centre_eV": -1.95, "lower_mark_eV": -5.4, "upper_mark_eV": -0.2}, "Au 5d": {"electrons_per_atom": 9.7, "centre_eV": -5.21, "lower_mark_eV": -5.6, "upper_mark_eV": -4.8}}, "states_at_the_fermi_level_per_eV_per_atom": 0.49, "mean_states_per_eV_per_atom_in_ranges_from_the_fermi_level": {"−1.5 to 0 eV": 0.49, "−0.3 to 0 eV": 0.54, "0 to 0.3 eV": 0.51, "0 to 1.5 eV": 0.64}, "shares_at_the_fermi_level_percent": {"Y 4d": 56, "Au 5d": 3, "the rest": 41}, "states_at_the_fermi_level_per_eV_per_atom_of_its_element": {"Y 4d": 0.95, "Au 5d": 0.053}}, "structure": {"cell": {"a": 10.082, "b": 4.558, "c": 7.399, "beta": 110.99}, "sites": [["Y", "4i", 0.3629, 0, 0.2111], ["Mg", "2a", 0, 0, 0], ["Mg", "4i", 0.1315, 0, 0.4365], ["Au", "4i", 0.3396, 0, 0.7927]], "relaxed_in": "r²SCAN", "starting_structure": "a calculated one from the Alexandria database"}, "ground_state": {"method": "r²SCAN", "program": "our DFT code", "energy_above_hull_meV_per_atom": 22, "magnetic_order": "none"}, "notes_on_the_results": {"notes": ["Within 1.5 eV of the Fermi level the density of states, per eV and atom and averaged over about 0.1 eV, is highest (0.88) at +1.35 eV. Within 1.5 eV of the Fermi level it is lowest (0.36) at −1.25 eV.", "The rest of the states lies in shells that aren't named, such as most elements' outer s, or in no orbital, as between the atoms. At the Fermi level it is so large that the named shells are a poor description. Most metals' empty p shells aren't projected on, so their neighbours' counts and shares take in part of that weight."]}, "run_times": {"this_property": ["Our DFT code, r²SCAN single point with density of states (7 atoms, 405 k-points, 2,560-point k-mesh for the density of states): 29 s on 16 vCPUs (AMD EPYC)."]}}